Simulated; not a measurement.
{"series": "Loss of F from MFCl2 as a radical, in the gas", "what_changes": "the central atom, M", "about": "These values are gathered from the members' own records, and the series may have further members that aren't given here. A pair of members is compared in the methods that have both. The methods disagree on it if two put it in opposite orders, each by more than any stated margin, and it's otherwise too close to tell if one is within that margin. Signs are counted likewise. A percentage is null where the mean size is within the margin. Agreement between methods doesn't show that they're right.", "quantities": [{"quantity": "the reaction's enthalpy at 298 K, in kJ/mol", "methods_and_checks": [{"for": ["ScFCl2", "YFCl2", "LaFCl2"], "about": "Single points, in Gaussian bases, on PBE0-D3(BJ) structures, with shared vibrational and spin–orbit terms. CCSD(T) is in a triple-zeta basis, with MP2's correction to quadruple zeta. A member may never have been made. The check that follows covers only the members that are marked as within it. On 30 measured transition metals' bond enthalpies (nearly all to F, Cl or methyl, and none of them to Zr or Hf), ωB97M-V is off by a mean of 18 kJ/mol (4.8%), and passes the marks that were set beforehand."}, {"for": ["BFCl2", "AlFCl2", "GaFCl2", "InFCl2", "PFCl2", "AsFCl2", "SbFCl2", "BiFCl2"], "about": "Single points, in Gaussian bases, on PBE0-D3(BJ) structures, with shared vibrational and spin–orbit terms. CCSD(T) is in a triple-zeta basis, with MP2's correction to quadruple zeta. A member may never have been made. The check that follows covers only the members that are marked as within it. On 36 measured main-group bond enthalpies (nearly all to H, halogens or alkyls, and none of them to Ga or In), ωB97M-V is off by a mean of 10 kJ/mol (3.1%), and passes the marks that were set beforehand."}], "members": [{"member": "ScFCl2", "ωB97M-V": 642.4, "PBE0-D3(BJ)": 635.2, "r²SCAN-D4": 653.0, "ωB97M(2)": 647.5, "CCSD(T)": 655.0}, {"member": "YFCl2", "ωB97M-V": 664.2, "PBE0-D3(BJ)": 644.4, "r²SCAN-D4": 658.2, "ωB97M(2)": 651.3, "CCSD(T)": 657.2}, {"member": "LaFCl2", "ωB97M-V": 672.8, "PBE0-D3(BJ)": 649.5, "r²SCAN-D4": 661.5, "ωB97M(2)": 658.3, "CCSD(T)": 654.5}, {"member": "BFCl2", "ωB97M-V": 695.8, "PBE0-D3(BJ)": 670.8, "r²SCAN-D4": 671.6, "ωB97M(2)": 689.0, "CCSD(T)": 686.4}, {"member": "AlFCl2", "ωB97M-V": 641.7, "PBE0-D3(BJ)": 612.9, "r²SCAN-D4": 626.3, "ωB97M(2)": 634.7, "CCSD(T)": 644.3}, {"member": "GaFCl2", "ωB97M-V": 500.8, "PBE0-D3(BJ)": 487.6, "r²SCAN-D4": 497.5, "ωB97M(2)": 506.5, "CCSD(T)": 509.8}, {"member": "InFCl2", "ωB97M-V": 439.1, "PBE0-D3(BJ)": 420.9, "r²SCAN-D4": 431.3, "ωB97M(2)": 439.1, "CCSD(T)": 435.6}, {"member": "PFCl2", "note": "It's within the check.", "ωB97M-V": 491.3, "PBE0-D3(BJ)": 468.7, "r²SCAN-D4": 477.3, "ωB97M(2)": 486.7, "CCSD(T)": 481.9}, {"member": "AsFCl2", "note": "It's within the check.", "ωB97M-V": 438.6, "PBE0-D3(BJ)": 427.6, "r²SCAN-D4": 439.1, "ωB97M(2)": 441.4, "CCSD(T)": 431.9}, {"member": "SbFCl2", "note": "It's within the check.", "ωB97M-V": 449.4, "PBE0-D3(BJ)": 438.9, "r²SCAN-D4": 453.2, "ωB97M(2)": 452.7, "CCSD(T)": 446.0}, {"member": "BiFCl2", "ωB97M-V": 398.4, "PBE0-D3(BJ)": 391.9, "r²SCAN-D4": 407.5, "ωB97M(2)": 402.4, "CCSD(T)": 397.0}], "agreement": {"margin": 4.0, "all methods": {"on_each_member's_sign": {"agree": 11, "disagree": 0}, "on_each_pair's_order": {"agree": 50, "disagree": 0, "too_close_to_tell": 5}}, "PBE0-D3(BJ) against ωB97M-V": {"on_each_member's_sign": {"agree": 11, "disagree": 0}, "on_each_pair's_order": {"agree": 53, "disagree": 0, "too_close_to_tell": 2}, "mean_difference": -16.9, "mean_absolute_difference_as_percent_of_the_mean_size": 3.1, "mean_absolute_difference_in_changes_between_members_as_percent_of_their_mean_size": 6.9}, "r²SCAN-D4 against ωB97M-V": {"on_each_member's_sign": {"agree": 11, "disagree": 0}, "on_each_pair's_order": {"agree": 52, "disagree": 0, "too_close_to_tell": 3}, "mean_difference": -5.27, "mean_absolute_difference_as_percent_of_the_mean_size": 1.8, "mean_absolute_difference_in_changes_between_members_as_percent_of_their_mean_size": 9.7}, "ωB97M(2) against ωB97M-V": {"on_each_member's_sign": {"agree": 11, "disagree": 0}, "on_each_pair's_order": {"agree": 52, "disagree": 0, "too_close_to_tell": 3}, "mean_difference": -2.26, "mean_absolute_difference_as_percent_of_the_mean_size": 1.1, "mean_absolute_difference_in_changes_between_members_as_percent_of_their_mean_size": 6.4}, "CCSD(T) against ωB97M-V": {"on_each_member's_sign": {"agree": 11, "disagree": 0}, "on_each_pair's_order": {"agree": 50, "disagree": 0, "too_close_to_tell": 5}, "mean_difference": -3.17, "mean_absolute_difference_as_percent_of_the_mean_size": 1.4, "mean_absolute_difference_in_changes_between_members_as_percent_of_their_mean_size": 7.7}}}, {"quantity": "the length of the bond that breaks, in Å", "methods_and_checks": ["Relaxed in PBE0-D3(BJ), in the DFT code. On 33 measured gas-phase bond lengths, PBE0-D3(BJ) is off by a mean of 0.009 Å (0.5%), and passes the marks that were set beforehand."], "members": [{"member": "ScFCl2", "PBE0-D3(BJ)": 1.814}, {"member": "YFCl2", "PBE0-D3(BJ)": 1.962}, {"member": "LaFCl2", "PBE0-D3(BJ)": 2.066}, {"member": "BFCl2", "PBE0-D3(BJ)": 1.31}, {"member": "AlFCl2", "PBE0-D3(BJ)": 1.633}, {"member": "GaFCl2", "PBE0-D3(BJ)": 1.725}, {"member": "InFCl2", "PBE0-D3(BJ)": 1.927}, {"member": "PFCl2", "PBE0-D3(BJ)": 1.582}, {"member": "AsFCl2", "PBE0-D3(BJ)": 1.729}, {"member": "SbFCl2", "PBE0-D3(BJ)": 1.898}, {"member": "BiFCl2", "PBE0-D3(BJ)": 1.997}]}]}